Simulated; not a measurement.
{"formula": "CuOF2", "space_group": "C2/m", "property": "magnetic ordering temperature, exchange couplings and magnons", "method": {"name": "r²SCAN+rVV10 fit to collinear orders' energies, with a classical Monte Carlo", "program": "The DFT code and UppASD 6.0.2", "known_error": "Our tests had too few crystals with such spins to give its error."}, "notes": ["The couplings are from the energies of collinear orders, with the relaxed crystal held. 30 runs were made, in cells of up to 32 atoms. The k-meshes have 24 to 96 points. The order's distortion, which is averaged out of the structure, is left out of these runs too. It lowers the calculated order, so the model can understate that order's stability and its ordering temperature.", "The Curie–Weiss temperature is much rougher than an ordering temperature, and can have the wrong sign where couplings compete.", "With the same couplings, quantum spins S would have mean-field and Curie–Weiss temperatures (S + 1)/S times as large as these classical ones.", "The remaining notes are on the crystal's structure and ground state.", "Without a U, the gap in r²SCAN+rVV10 of a compound with moments on an open d shell can be several times too narrow.", "r²SCAN+rVV10 can choose the wrong magnetic order, or give one to a crystal that really has none."], "caution": "Some of these results are doubtful; see the notes after them.", "values": {"neel_temperature_K": null}, "structure": {"cell": {"a": 6.237, "b": 2.897, "c": 11.504, "beta": 106.7}, "sites": [["Cu", "4i", 0.1973, 0, 0.3273], ["O", "4i", 0.0384, 0, 0.9576], ["F", "4i", 0.2127, 0, 0.7562], ["F", "4i", 0.3982, 0, 0.591]], "relaxed_in": "r²SCAN+rVV10", "starting_structure": "a calculated one from the Alexandria database"}, "ground_state": {"method": "r²SCAN+rVV10", "program": "dft", "energy_above_hull_meV_per_atom": 63, "magnetic_order": "antiferromagnetic"}, "notes_on_the_results": {"notes": ["The fit is too poor for any of the figures below to be given as a value. Such a misfit comes from couplings of more than two spins, from orbitals that are filled differently in different orders, or from longer couplings than could be fitted.", "They are fitted to E = −Σ J e·e over pairs of unit vectors, so a positive J favours parallel spins. There are 8 couplings, out to 7.2 Å, which take in those of longer bonds. Of the couplings, 7 are too small to tell from none, and taken as none. The fit has no separate term for 6 bonds within that reach, the shortest at 5.79 Å, so their couplings are either missing or taken in by others. The model lacks a coupling between spins two steps apart along a row of neighbours, at 5.8 Å. The fit misses the energies by 160 meV per spin, where those energies span 590 meV per spin. The spins are Cu 1.1 μB, by the orders' net moments.", "The chief couplings in meV, each with the first atom's number of such neighbours: Cu–Cu +207.1 (1 at 7.22 Å).", "All of one atom's couplings add up to: Cu +207 meV.", "In the model this order is stable against every small turn, so no spiral, canting or other order lies lower.", "In a classical Monte Carlo (UppASD) it is disordered even at a twenty-fifth of the 801 K of mean field, so no ordering temperature or magnons are given. Its couplings of over a twentieth of the strongest join the spins only into small groups. The Curie–Weiss temperature is +801 K for these classical spins.", "The remaining notes are on the crystal's structure and ground state.", "The crystal's relaxation moved far from the starting structure.", "In its magnetic order, a distortion strains the crystal by up to 0.3% and shifts atoms by up to 0.02 Å, which is averaged out in the structure that is given."]}, "run_times": {"this_property": ["r²SCAN+rVV10 single point, 26 runs (spin-polarised): from 6 s (16 atoms, 48 k-points) to 15 s (32 atoms, 24 k-points) on 16 vCPUs (AMD EPYC), summing to 4.6 min.", "r²SCAN+rVV10 single point, 4 runs (spin-polarised): from 12 s (8 atoms, 96 k-points) to 19 s (16 atoms, 48 k-points) on 4 vCPUs (AMD EPYC), summing to 61 s.", "UppASD, classical Heisenberg Monte Carlo temperature scan with the model's ground state and spin waves (4 spins and 2 couplings per cell, supercells of some thousands of spins): 5 s on 16 vCPUs (Intel Xeon).", "Together these used 80 vCPU-minutes."]}}